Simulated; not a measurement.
{"formula": "BaTa6O16", "space_group": "Amm2", "property": "surface energy and band edges", "of": {"face": "(0 1 1)", "terminations": ["O, with TaO at 0.27 Å and O at 0.43 Å beneath it as cut", "O, with Ta2O2 at 1.29 Å beneath it as cut"]}, "method": {"name": "r²SCAN on a slab", "program": "dft"}, "notes": ["The cut breaks 11.3 Ta–O (1.94 to 2.12 Å) bonds per nm², for the two new faces together.", "The slab's two sides differ, so its energy and stress are their means, and any pair of numbers is in the order of the terminations.", "The slab is bare and stoichiometric. A learned potential (PET-OMat) chose its cut.", "The values leave out spin–orbit coupling.", "The remaining notes are on the crystal's structure and ground state.", "The gap in r²SCAN is typically 20 to 30% too narrow, by our tests."], "caution": "Some of these results are doubtful; see the notes after them.", "structure": {"cell": {"a": 3.882, "b": 10.283, "c": 15.124}, "sites": [["Ba", "2a", 0, 0, -0.0001], ["Ta", "2b", 0.5, 0, 0.1943], ["Ta", "2b", 0.5, 0, 0.4074], ["Ta", "4e", 0.5, 0.1852, 0.5848], ["Ta", "4e", 0.5, 0.1858, 0.8334], ["O", "2a", 0, 0, 0.1856], ["O", "2a", 0, 0, 0.4032], ["O", "2b", 0.5, 0, 0.5427], ["O", "2b", 0.5, 0, 0.8777], ["O", "4d", 0, 0.1763, 0.8515], ["O", "4d", 0, 0.1908, 0.5812], ["O", "4e", 0.5, 0.1225, 0.2944], ["O", "4e", 0.5, 0.1269, 0.0951], ["O", "4e", 0.5, 0.1504, 0.7112], ["O", "4e", 0.5, 0.1983, 0.4473]], "relaxed_in": "r²SCAN", "starting_structure": "a calculated one from the Materials Project", "slab": {"atoms": 69, "thickness_A": 25.5, "surface_cell": {"a": 3.88, "b": 9.14, "gamma": 90.0}}}, "values": {"mean_surface_energy_J_per_m2": null, "ionisation_energy_eV": null, "electron_affinity_eV": null}, "ground_state": {"method": "r²SCAN", "program": "dft", "energy_above_hull_meV_per_atom": 7, "magnetic_order": "none"}, "notes_on_the_results": {"notes": ["As cut, the slab has an electric field inside, from a polar cut or from charge that passes between its sides, and it wasn't relaxed. Another termination of this face needn't have one. Such a field tilts a slab's levels, and makes its energy depend on its thickness. So its figures are unreliable, and none is given as a value."], "on_the_method": {"known_error": "None applies, since it gives no value."}}, "run_times": {"this_property": ["The learned potential PET-OMat, first guess at the structure, which DFT may not use (23 atoms): 10 s on 4 vCPUs (Intel Xeon).", "The learned potential PET-OMat, screening and relaxations of candidate slabs, 5 runs (at most 128 atoms): from 2.2 min (1 face) to 12 min (12 faces) on 16 vCPUs, summing to 26 min.", "r²SCAN single point, 22 runs: from 34 s (69 atoms, 12 k-points, cell with vacuum) to 11 min (115 atoms, 56 k-points, cell with vacuum) on 16 vCPUs (AMD EPYC), summing to 62 min.", "r²SCAN single point, 7 runs: from 22 s (23 atoms, 60 k-points) to 59 s (23 atoms, 128 k-points) on 4 vCPUs (AMD EPYC), summing to 4.0 min.", "r²SCAN relaxation in a fixed cell, 2 runs (5 k-points, cell with vacuum): 56 s (69 atoms, 9 steps) and 2.6 min (115 atoms, 10 steps) on 16 vCPUs (AMD EPYC).", "r²SCAN single point with band energies (115 atoms, 16 k-points, bands at 21 k-points, cell with vacuum): 4.5 min on 16 vCPUs (AMD EPYC).", "r²SCAN single point with band energies, 2 runs (23 atoms, bands at 1 k-point): 19 s (32 k-points) and 29 s (54 k-points) on 4 vCPUs (AMD EPYC).", "HSE06 single point with band energies (23 atoms, 54 k-points, bands at 3 k-points): 48 s on 16 vCPUs (AMD EPYC).", "Together these used 26 vCPU-hours.", "These runs were for 7 cuts of its faces together."]}}